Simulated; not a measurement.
{"formula": "Ni6RhZn2", "space_group": "C2/m", "property": "magnetic ground state among collinear orders", "method": {"name": "r²SCAN", "program": "dft", "known_error": "On metals of V to Ni other than oxides and halides in our tests, it told rightly whether a magnet has a net moment or is an antiferromagnet in 82 of 96, made strong magnets' net moments 14% too large on average, and gave moments to 13 of 22 that have no magnetic order. Its competing phases and elements may have used any of our builds. Put on one zero, their energies agreed within 0.13 meV per atom in nine of ten, but about one magnetic run in fifty ended in another state."}, "notes": ["The moments are spins alone, and a site's is that within a sphere whose radius is about 0.4 of its atom's shortest bond.", "A label such as Ni1 counts that element's sites, in the structure's order.", "Moments that are too large can reverse the polarisation's sign, as they do in iron.", "In our tests r²SCAN made most magnetic metals' net moments too large, a few by over half. A weak moment can be several times too large, and even a large one may not be real."], "caution": "Some of these results are doubtful; see the notes after them.", "values": {"magnetic_order": "ferromagnetic", "kind_of_order_is_decided_in_this_method": true, "net_moment_μB_per_formula_unit": 3.6, "magnetisation_T": 0.41, "site_moments_μB": {"Ni1": 0.58, "Ni2": 0.58, "Ni3": 0.63, "Rh": 0.43}, "spin_polarisation_at_fermi_level_percent": -49, "list_of_orders": [{"order": "parallel spins", "energy_meV_per_magnetic_atom": 0}, {"order": "spins opposed in all of the Ni1–Ni1 pairs at 2.43 Å, all of the Ni3–Ni3 pairs at 2.46 Å, all of the Ni1–Ni3 pairs at 2.48 Å and none of the Ni2–Rh pairs at 2.54 Å (0.2 to 0.6 μB on Ni)", "energy_meV_per_magnetic_atom": 18.4}, {"order": "spins opposed in none of the Ni1–Ni1 pairs at 2.43 Å, none of the Ni3–Ni3 pairs at 2.46 Å, none of the Ni1–Ni3 pairs at 2.48 Å and 1/3 of the Ni2–Rh pairs at 2.54 Å (0.5 μB on Ni and 0.2 μB on Rh)", "energy_meV_per_magnetic_atom": 29}]}, "structure": {"cell": {"a": 7.993, "b": 3.561, "c": 7.616, "beta": 108.68}, "sites": [["Ni", "4i", 0.0018, 0, 0.3407], ["Ni", "4i", 0.3348, 0, 0.1166], ["Ni", "4i", 0.3372, 0, 0.4463], ["Rh", "2a", 0, 0, 0], ["Zn", "4i", 0.3281, 0, 0.7703]], "relaxed_in": "r²SCAN", "starting_structure": "a calculated one from the Alexandria database"}, "ground_state": {"method": "r²SCAN", "program": "dft", "energy_above_hull_meV_per_atom": 72}, "notes_on_the_results": {"notes": ["By their coarse meshes of k-points, the list's energies can be several meV off.", "The polarisation is averaged over about 0.1 eV, and is negative since it favours the minority spin.", "This is the lowest state found from 38 collinear starts. The list's distances and energies, per Ni or Rh atom, are from rougher runs with fewer k-points, on the structure relaxed from parallel spins. With the two compared states relaxed and with the full k-points, the best other state lies 18.1 meV per Ni or Rh atom higher. The list leaves out further states, from +31 up."]}}